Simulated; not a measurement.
{"formula": "PN4H8I", "space_group": "P4/nbm", "property": "effective masses", "method": {"name": "r²SCAN+rVV10 without spin–orbit coupling or phonons, as the bare bands' conductivity masses, averaged over each edge's carriers at 300 K", "program": "The DFT code and BoltzTraP2 26.3.1", "known_error": "We have no test on crystals of molecules, whose masses depend strongly on the functional, and whose real carriers often hop as small polarons."}, "notes": ["A carrier's mass is the harmonic mean over directions.", "The distance to the next band is the least at one k-point, among the states within 0.1 eV of the edge.", "Spin–orbit coupling on its heavy atoms can change the masses markedly.", "The remaining notes are on the crystal's structure and ground state.", "In a crystal of molecules, the gap in r²SCAN+rVV10 was typically 35 to 45% narrower than by G₀W₀ in our tests.", "With spin–orbit coupling a gap in r²SCAN+rVV10 is usually too narrow, so it needn't be nearer the real one than the gap without."], "values": {"electron_mass_mₑ": 0.42, "electron_masses_by_direction_mₑ": {"in the ab plane": 0.41, "along c": 0.45}, "electron_density_of_states_mass_mₑ": 0.41, "effective_density_of_conduction_states_at_300_K_per_cm3": 6.7e+18, "conduction_bottom_at": "Γ", "distance_to_the_next_conduction_band_eV": 1.22, "hole_mass_mₑ": 1.7, "hole_masses_by_direction_mₑ": {"in the ab plane": 8.8, "along c": 0.64}, "hole_density_of_states_mass_mₑ": 2.8, "effective_density_of_valence_states_at_300_K_per_cm3": 1.2e+20, "valence_top_at": "Γ", "distance_to_the_next_valence_band_eV": 0.0}, "structure": {"origin_choice": 2, "cell": {"a": 8.508, "c": 4.63}, "sites": [["P", "2c", 0.75, 0.25, 0], ["N", "8m", 0.1298, 0.8702, 0.1581], ["H", "16n", 0.0259, 0.6684, 0.7615], ["I", "2b", 0.25, 0.25, 0.5]], "relaxed_in": "r²SCAN+rVV10", "starting_structure": "a measured one from the Crystallography Open Database"}, "ground_state": {"method": "r²SCAN+rVV10", "program": "dft", "energy_above_hull_meV_per_atom": 11, "magnetic_order": "none"}, "run_times": {"this_property": ["r²SCAN+rVV10 single point with band energies, 6 runs (28 atoms, 45 k-points): from 6 s (bands at 27 k-points) to 19 s (bands at 320 k-points) on 16 vCPUs (AMD EPYC), summing to 67 s.", "BoltzTraP2, band interpolation and Boltzmann transport (28 atoms, 3 bands, 217 irreducible k-points): 6 s on 4 vCPUs (AMD EPYC).", "Together these used 18 vCPU-minutes."]}}